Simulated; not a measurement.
{"formula": "FeRhIr", "space_group": "P3m1", "property": "optical response and colour of a metal", "method": {"name": "r²SCAN", "program": "dft", "known_error": "In our tests on 21 metals, its reflectance near 633 nm missed the measured one by 4 percentage points in the median, but by 19 to 28 in copper, TiN and AuAl₂, and in an earlier test by 38 in VN."}, "notes": ["The spectrum is that of independent particles, without local fields or spin–orbit coupling. The free electrons' damping isn't calculated, but taken as 0.1 eV. The transitions between bands are smeared by 0.1 eV, and their lifetimes, which would smooth peaks and dips, are left out.", "A reflectance is a flat surface's at normal incidence, and the colour is that of its mirror reflection in daylight. They and ε are means over polarisations. The film is free-standing and has that mean ε, and the sunlight is AM1.5G. The sphere is far smaller than the wavelength, and a value for a range is a mean over photon energy.", "These are the figures of the magnetic order that is given, and can change much with that order. The plasma energy and colour can be far off if the moments are false.", "The lowest plasmon is taken as the first energy at which ε₁ rises through zero with an ε₂ under 2, or under 5 if that zero is sharp.", "The remaining notes are on the crystal's structure and ground state.", "r²SCAN puts the magnetic metals Cr, Fe and Co too low in energy beside many of their compounds, so one that has been made can seem unstable, most of all where that element is among its competing phases.", "r²SCAN can give a metal moments that are too large, or that the real one lacks, and can choose the wrong order."], "values": {"unscreened_plasma_energy_of_free_electrons_eV": 5.59, "least_unscreened_plasma_energy_over_polarisations_eV": 2.96, "polarisation_of_plasmon_and_onset": "across c", "lowest_plasmon_eV": null, "interband_onset_eV": null, "reflectance_percent": {"450 nm": 69, "550 nm": 70, "633 nm": 72, "650 nm": 72}, "permittivity_at_633_nm": {"ε1": -17, "ε2": 31}, "interband_ε2": {"0.5 eV": 153, "0.75 eV": 94, "1 eV": 68, "1.25 eV": 50, "1.5 eV": 44, "2 eV": 30, "3 eV": 18, "5 eV": 6.1}, "plasmonic_quality_−ε1/ε2_at_633_nm": 0.54, "colour_CIELAB": {"L*": 87, "a*": 1, "b*": 1, "C*": 2}, "sunlight_absorbed_by_an_opaque_piece_percent": 25, "daylight_through_a_10_nm_film_percent": 13, "width_of_hyperbolic_range_eV": 0.0, "absorption_of_a_small_sphere_in_water_um2_per_um3": {"400 to 700 nm": 9.5, "700 to 1350 nm": 2.2}, "mean_interband_ε2_from_800_to_2500_nm": 74}, "structure": {"cell": {"a": 2.695, "c": 6.45}, "sites": [["Fe", "1a", 0, 0, 0], ["Rh", "1b", "1/3", "2/3", 0.3213], ["Ir", "1c", "2/3", "1/3", 0.6776]], "relaxed_in": "r²SCAN", "starting_structure": "a calculated one from the Alexandria database"}, "ground_state": {"method": "r²SCAN", "program": "dft", "energy_above_hull_meV_per_atom": 108, "magnetic_order": "antiferromagnetic"}, "notes_on_the_results": {"notes": ["The free electrons' plasma energy is 5.59 eV (6.5 across c and 3.0 along c). The plasmon is given for light polarised across c, where the crystal conducts best. That polarisation's ε₁ first rises through zero at 9.82 eV, but with an ε₂ of 2.7 that is too damped to count as a plasmon. With such a loss a zero counts only if its width is under a fifth of its energy, and this one's width is 4.46 eV. That polarisation has no plasmon up to 24 eV.", "For light polarised across c, the ε₂ of the transitions between bands is already over 1 at 0.3 eV, the lowest energy that is looked at, so no onset is given.", "The absorption of a small sphere of it in water has no strong, clear peak between 0.5 and 5 eV, but rises to 79 μm² per μm³ by 5 eV. The sphere's plasmon needs ε₁ near −3.5 and a small ε₂.", "From 0.98 eV to 1.46 eV, ε₁ is negative for one polarisation and positive for another. But to count as hyperbolic it has to be larger in size than ε₂ in both, and no such range is 0.05 eV wide. Within that stretch it comes nearest at 1.32 eV, where ε is −47 + 41i across c and 8.5 + 63i along c."]}, "run_times": {"this_property": ["r²SCAN single point with independent-particle optics (6 atoms, 1,296 k-points, 110 bands, k·p interpolation between the k-points, spin-polarised): 6.7 min on 4 vCPUs (Intel Xeon)."]}}